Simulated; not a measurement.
{"formula": "LiNb3O8", "space_group": "P2_1/c", "property": "the electronic and static permittivities, Born charges and optical vibrations at Γ", "method": {"name": "the dielectric response, starting from the crystal as relaxed in RPBE", "program": "our DFT code", "run_in": "RPBE", "as_run": ["Our DFT code calculated the response to a field and the vibrations at Γ by perturbation theory in RPBE, for the relaxed crystal. The k-mesh may be coarse for the vibrations. It wasn't refined further, since a small error in their forces would change the static permittivity by under 4%."], "by_quantity": ["birefringence: RPBE, of the electrons alone, at long wavelengths; in size", "refractive index: RPBE, of the electrons alone, at long wavelengths"], "in_general": "Perturbation theory gives the electronic permittivity and, except in most magnets, the Born charges. Where it can't take the ground state's functional, another stands in. Harmonic vibrations give the ions' part. Against measurements, r²SCAN's electronic permittivity was typically 5% off (HSE06's 2%), at worst 31% high or 66% low, and the top frequency 3%. Across 120 crystals, r²SCAN's static permittivity was typically 4% off below 20, and 21% above. Our DFT code gives the electrons' response and force constants. A repeat uses VASP. Our own scripts take slopes where runs give only forces or Berry phases, impose symmetry and sum rules, find the modes, and apply Gonze and Lee's formulas."}, "notes": ["Our DFT code calculated the response to a field and the vibrations at Γ by perturbation theory in RPBE, for the relaxed crystal. The k-mesh may be coarse for the vibrations. It wasn't refined further, since a small error in their forces would change the static permittivity by under 4%."], "structure": {"cell": {"a": 7.694, "b": 5.104, "c": 15.717, "beta": 106.46}, "sites": [["Li", "4e", 0.2202, 0.2401, 0.0718], ["Nb", "4e", 0.0186, 0.7334, 0.1661], ["Nb", "4e", 0.2537, 0.737, 0.4253], ["Nb", "4e", 0.4935, 0.2242, 0.3316], ["O", "4e", -0.0078, 0.0506, 0.0992], ["O", "4e", 0.079, 0.5882, 0.7804], ["O", "4e", 0.1456, 0.0555, 0.447], ["O", "4e", 0.233, 0.6017, 0.1542], ["O", "4e", 0.2904, 0.0848, 0.8463], ["O", "4e", 0.3482, 0.6074, 0.5371], ["O", "4e", 0.4185, 0.0631, 0.2217], ["O", "4e", 0.4574, 0.5791, 0.8986]], "relaxed_in": "RPBE", "starting_structure": "a measured one from the Crystallography Open Database"}, "values": {"electronic_permittivity": 5.3, "static_permittivity": 39.6, "refractive_index": 2.303, "birefringence": 0.141, "lowest_optical_vibration_at_Γ_in_cm⁻¹": 57, "highest_vibration_at_Γ_without_the_longitudinal_shift_in_cm⁻¹": 868, "highest_vibration_at_Γ_with_the_longitudinal_shift_in_cm⁻¹": 872}, "notes_on_the_results": {"notes": ["Electronic permittivity ε∞, with the ions held: 5.59 along b, and from 4.94 to 5.37 in the plane of a and c, with a mean of 5.30. Well below the gap and above the vibrations, the mean gives a refractive index of 2.303, and the birefringence is 0.141.", "Born charges in e, as means over directions, with their range over an element's sites: Li +1.38, Nb +6.10 to +7.14, O −2.77 to −2.45.", "Static permittivity, with the ions free and the cell held: 44.1 along b, and from 26.1 to 48.6 in the plane of a and c, with a mean of 39.6. Of the 34.3 that the ions add to the mean, 5.10 comes from the vibration at 69 cm⁻¹ (kinetic energy 87% Nb and 11% O) and 2.79 from that at 215 cm⁻¹ (62% O and 31% Nb). The polar vibrations' mean frequency, weighted by what each adds and taken over inverse squares, is 136 cm⁻¹.", "Optical vibrations at Γ, without the longitudinal shift, run from 57 to 868 cm⁻¹, and number 141. The lowest one's kinetic energy is 73% Nb and 27% O, and the highest one's 94% O. With the field that a long polar wave brings, the highest frequency in any direction is 872 cm⁻¹."]}, "run_times": {"this_calculation": ["Our DFT code, RPBE DFPT Γ-point phonons, permittivity and Born charges with their ground state (48 atoms, 18 k-points, 18-point k-mesh for the density and further k-points of its own for the field's response): 2.3 min on 16 vCPUs (AMD EPYC)."]}}